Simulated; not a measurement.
{"formula": "MgZn3S4", "space_group": "I-42m", "property": "piezoelectric response", "method": {"name": "r²SCAN, from the Berry phases and stresses of strained cells, the Born charges and the vibrations at Γ, at 0 K", "program": "dft", "known_error": "In our tests of r²SCAN on three crystals like wurtzite, d₃₃ was 2 to 20% from the measured one, and a soft crystal's coefficients, or those whose electrons' and atoms' parts largely cancel, can be much further off."}, "notes": ["The coefficients are the independent ones of one domain, in Voigt's notation, with x along a and y in the plane of a and b. e is for a held strain, and d for a free crystal. Both change sign in the inverted crystal.", "The remaining notes are on the crystal's structure and ground state.", "The gap in r²SCAN is typically 20 to 30% too narrow, by our tests."], "caution": "Some of these results are doubtful; see the notes after them.", "structure": {"cell": {"a": 5.459, "c": 10.907}, "sites": [["Mg", "2a", 0, 0, 0], ["Zn", "2b", 0, 0, 0.5], ["Zn", "4d", 0, 0.5, 0.25], ["S", "8i", 0.2423, 0.2423, 0.3718]], "relaxed_in": "r²SCAN", "starting_structure": "a calculated one from the Alexandria database"}, "values": {"largest_longitudinal_e_C_per_m2": 0.21, "largest_longitudinal_d_pC_per_N": 2.5, "largest_shear_d_pC_per_N": 4.3, "size_of_hydrostatic_d_pC_per_N": 0.0, "largest_longitudinal_g_mV_m_per_N": 34.7, "largest_thickness_coupling_k2_percent": 0.5, "largest_shear_thickness_coupling_k2_percent": 1.1, "largest_clamped_film_e31f_C_per_m2": 0.19, "largest_harvesting_figure_GPa": 0.49, "e_C_per_m2": {"e14": -0.19, "e36": -0.18}, "d_pC_per_N": {"d14": -4.3, "d36": -4.2}, "elastic_constants_GPa": {"C11": 97.9, "C12": 61.3, "C13": 61.5, "C33": 97.7, "C44": 43.2, "C66": 43.1}}, "ground_state": {"method": "r²SCAN", "program": "dft", "energy_above_hull_meV_per_atom": 17, "magnetic_order": "none"}, "notes_on_the_results": {"notes": ["The longitudinal e is largest in size along (x, y, z) = (0.58, 0.58, 0.58), at −0.21 C/m². Of that, +0.68 comes from the electrons with the atoms held, and −0.89 from the atoms' shifts.", "A plate's most nearly longitudinal thickness vibration has a coupling k² of up to 0.5%, with the plate's normal along (x, y, z) = (0.58, 0.58, 0.58). Along it, the static permittivity with the cell held is 7.9, and the stiffness against stretching is 131 GPa. A shear thickness vibration's k² is up to 1.1%, with the normal along the lattice's [110]. Its motion is along (x, y, z) = (0.00, 0.00, 1.00), with an e of 0.19 C/m² in size and a stiffness at zero field of 43.2 GPa. The static permittivity along that normal is 8.0.", "In a film that its substrate holds in the plane, the transverse coefficient e₃₁,f, which is the charge on its faces for a stretch in the plane, is up to 0.19 C/m² in size, with the film's normal along a. With that normal, e₃₁,f is −0.19 C/m² for a stretch along (x, y, z) = (0.00, 0.71, 0.71), against +0.19 for one across that. Of the −0.19, +0.59 comes from the electrons with the atoms held, and −0.78 from the atoms' shifts, to which the vibration at 276 cm⁻¹ (72% S and 25% Zn, by kinetic energy) gives −0.56. The harvesting figure e₃₁,f²/ε is up to 0.49 GPa, with the normal along a, where the film's relative permittivity is 8.0.", "In size, the largest longitudinal d is 2.5 pC/N, along (x, y, z) = (0.58, 0.58, 0.58). The largest voltage coefficient g of a plate with electrodes on its faces, which is d over the free crystal's permittivity, both along its normal, is 34.7 mV m/N, along (x, y, z) = (0.58, 0.58, 0.58). The largest shear coefficient of any cut is 4.3 pC/N in size, with the field along a, and the shear in the plane normal to the field. The crystal isn't polar, so an equal pressure on all sides gives no polarisation.", "The electrons' and the atoms' parts largely cancel, so e and the figures that follow from it are rough."]}, "run_times": {"this_property": ["r²SCAN DFPT Γ-point phonons, permittivity and Born charges with their ground state (8 atoms, 5×5×5 k-mesh, further k-points of its own for the field's response): 21 s on 16 vCPUs (AMD EPYC).", "r²SCAN single point with Berry-phase polarisation, 5 runs (8 atoms, 5×5×5 k-mesh): 14 to 22 s each on 4 vCPUs (AMD EPYC), summing to 87 s.", "Together these used 11 vCPU-minutes."]}}